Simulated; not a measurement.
{"fragment": "Al(CH3CH(CH2)CH3)2Br", "formula": "AlC8H18Br", "abbreviations": {"CH3CH(CH2)CH3": "isobutyl, C4H9"}, "face": "Al₃Ta(110)", "about": "Part of a network of reactions for the thermal atomic layer deposition of Al3Ta on itself. The slab was cut from the crystal at rev-vdW-DF2's lattice (a = 3.846, c = 8.550 Å), and is 8.1 Å thick, with its lowest 57% of atoms held and Al outermost. In rev-vdW-DF2 it had the lowest surface energy of 23 endings of 9 low-index faces that aren't polar, each in its smallest cell, at chemical potentials midway between those of the film's equilibria with its two neighbouring solids. In rev-vdW-DF2's tests of this slab with Cl, CO and an adatom, a finer k-mesh than the energies' moved an energy of adsorption by up to 0.01 eV (0.7%), a wider cell (where the site was the same) by 0.01 eV (0.6%), and more held layers by 0.04 eV (2.3%), where the percentages are of those energies' mean size.", "method": "Plane-wave PAW DFT. rev-vdW-DF2 made the structures and vibrations, from starts that learned potentials proposed, and r²SCAN+rVV10, optB88-vdW and RPBE are single points on those structures. optB88-vdW is close kin to rev-vdW-DF2, so their agreement shows little, and RPBE has no dispersion, so it binds large fragments too weakly. A star marks what is adsorbed. Each fragment is alone in its cell on a clean face, where a film that grows is crowded and rough. Energies are electronic, with no zero-point energy unless they say so. The slab is Al88Ta24, with its lowest 64 atoms held, in a cell of 1.86 nm² by 27.5 Å, with a dipole correction. Its k-mesh is 2×2 shifted for structures and 3×3 shifted for energies, which are extrapolated from a Gaussian smearing of 0.2 eV. Each energy had a search for lower electronic states. rev-vdW-DF2's also tested for a magnet, and the other methods have spin only where it found one. Free molecules and solids were relaxed in rev-vdW-DF2 too, in cells and meshes of their own, and each method has one cutoff for them and the slab. Atoms count as bonded within 1.22 times the sum of their covalent radii plus 0.1 Å, and hollows of different stacking aren't told apart. Wavenumbers are with the slab held still, so by the reduced mass the stretch of a bond to one of its atoms is too low, by up to about half where that atom is much the lighter.", "search": "The learned potential PET-MAD relaxed 112 starts, which were made by docking it at random sites. It then tried 96 changes to the lowest. Another learned potential relaxed 144 more starts. DFT relaxed 4 of the proposed structures.", "known_errors": ["Against 9 binding energies of H, O and small molecules on Ru, Rh and Ir, derived from measurements, the mean absolute error was 0.33 eV (29% of the mean size) in rev-vdW-DF2, 0.49 (43%) in r²SCAN+rVV10, 0.33 (29%) in optB88-vdW and 0.29 (25%) in RPBE. In rev-vdW-DF2, all of them were too strong. RPBE's error is mostly that of NH₃ and two alkanes, which it binds too weakly or not at all. In rev-vdW-DF2, 7 differences between them of over 0.2 eV (0.61 on average) were 25% off, and 100% had the right sign. So rev-vdW-DF2 missed our pass mark (0.2 eV and 25%, with differences under 50% off and 85% right in sign). Trends between faces are barely tested. No measured case had a halogen, a precursor or a large ligand, or was on Mo or a compound.", "In all 26 whole reactions that were checked against tabulated enthalpies (of metal halides, carbonyls and RuO₄), all four methods put the way from the gaseous precursor to the film too far uphill, by a mean 1.6 to 1.9 eV a molecule (47% to 57% of the mean size). Their spread doesn't show this error, and how it's shared among the steps is unknown.", "A random 75 early fragments were searched again, about three times as hard and from another seed. In rev-vdW-DF2 that found a state over 0.1 eV lower (3% of a mean formation energy) in 6 of them, by at most 0.8 eV. The larger ones among them had had about 50 to 65 starts on PET-MAD, where later ones have 112."], "first_starts_that_became_something_else_on_PET-MAD": {"Al(CH3CH(CH2)CH3)Br* + CH3CH(CH2)CH3*": 14, "Al(CH3CH(CH2)CH3)2* + Br*": 4, "Al(CH3CH(CH2)CH3)* + CH3CH(CH2)CH3* + Br*": 1}, "adsorption_energy_eV": {"reaction": "Al(CH3CH(CH2)CH3)2Br(g) → Al(CH3CH(CH2)CH3)2Br*", "rev-vdW-DF2": -1.74, "r²SCAN+rVV10": -1.88, "optB88-vdW": -1.77, "RPBE": -0.2, "range": "1.68 eV, 120% of their mean size (0.14 eV without RPBE)", "signs": "agree"}, "formation_energy_eV": {"reaction": "Al(solid) + HBr(g) + 8 CH4(g) → Al(CH3CH(CH2)CH3)2Br* + 7.5 H2(g)", "rev-vdW-DF2": 2.26, "r²SCAN+rVV10": 2.73, "optB88-vdW": 2.01, "RPBE": 5.04, "range": "3.03 eV, 101% of their mean size (0.72 eV without RPBE)", "signs": "agree"}, "desorption": {"about": "Whole, by detailed balance with an ideal gas, assuming that every collision sticks with no barrier, on 15 sites a nm². It may react sooner. The adsorbate's atoms vibrate harmonically on a rigid slab, with imaginary modes and those under 50 cm⁻¹ raised to that, which understates the entropy of what is loosely bound.", "°C": [200, 300, 400], "rev-vdW-DF2_zero_point_change_on_adsorbing_eV": -0.01, "free_energy_of_adsorption_at_10_Pa_eV": {"rev-vdW-DF2": [-0.24, 0.06, 0.36], "r²SCAN+rVV10": [-0.38, -0.07, 0.23], "optB88-vdW": [-0.27, 0.04, 0.34]}, "log10_rate_constant_per_s": {"rev-vdW-DF2": [1.1, 4.2, 6.4], "r²SCAN+rVV10": [-0.3, 3.0, 5.4], "optB88-vdW": [0.9, 4.0, 6.2], "range": [1.4, 1.2, 1.0]}, "unbound_at_this_structure_or_too_weakly_bound_for_a_rate_in": ["RPBE"]}, "in_rev-vdW-DF2": {"bonded": "Al to 3 Al and 1 Ta; Br to 1 Al; C to 1 Al", "bonds_to_the_slab_Å": {"Al1–Al(s)": [2.68, 3.0, 3.09], "Al1–Ta(s)": [2.83], "Br2–Al(s)": [2.54], "C16–Al(s)": [2.28]}, "own_bonds_Å": {"Al1–Br2": 2.63, "Al1–C3": 2.0, "C3–C6": 1.54, "C6–C8": 1.53, "C6–C12": 1.53, "Al1–C16": 2.2, "C16–C19": 1.55, "C19–C21": 1.53, "C19–C25": 1.53}, "bader_charge_e": -0.85, "bader_charges_e": {"Al1": 1.56, "Br2": -0.81, "C3": -0.65, "C6": 0.07, "C8": 0.01, "C12": 0.02, "C16": -0.83, "C19": 0.09, "C21": 0.01, "C25": 0.02}, "work_function_eV": {"clean": 4.01, "with_it": 3.96}, "d_band_centre_of_the_bonded_atoms_when_clean_eV": 0.47, "largest_move_of_a_slab_atom_Å": 0.16, "wavenumbers_cm-1": "31 43 48 60 68 83 89 93 109 112 128 134 174 185 215 243 245 250 260 274 300 352 365 389 390 419 496 558 606 638 800 808 889 904 921 928 940 942 994 1002 1051 1053 1142 1145 1157 1170 1180 1203 1287 1301 1303 1310 1339 1343 1353 1361 1365 1379 1424 1429 1434 1435 1445 1446 1446 1452 2799 2816 2862 2896 2901 2903 2913 2915 2917 2924 2967 2971 2979 2981 2985 2988 2992 3000", "structure_Å": "Al1 0.00 0.00 1.61; Br2 0.17 -2.45 2.53; C3 -1.38 0.46 2.99; H4 -0.92 0.32 3.99; H5 -2.10 -0.39 2.90; C6 -2.16 1.78 2.96; H7 -2.43 2.00 1.90; C8 -1.34 2.95 3.48; H9 -1.92 3.89 3.46; H10 -1.03 2.77 4.53; H11 -0.42 3.13 2.89; C12 -3.48 1.67 3.73; H13 -3.28 1.46 4.80; H14 -4.10 0.85 3.34; H15 -4.06 2.60 3.67; C16 1.83 0.92 2.41; H17 1.16 1.73 2.75; H18 2.71 1.50 2.04; C19 2.35 0.14 3.64; H20 1.51 -0.44 4.07; C21 3.46 -0.84 3.27; H22 3.12 -1.58 2.52; H23 4.33 -0.30 2.87; H24 3.80 -1.41 4.16; C25 2.82 1.12 4.72; H26 3.16 0.58 5.62; H27 2.02 1.81 5.01; H28 3.67 1.72 4.34; Ta(s) -0.30 -0.08 -1.21; Al(s) -0.08 2.47 -0.09; Al(s) -0.53 -2.64 0.09; Al(s) 2.13 0.73 0.15"}, "doubts": ["Some of these results are doubtful; see the notes after them."], "notes_on_the_results": {"doubts": ["In DFT 2 of its 4 starts didn't stay whole, and the lowest of those became Al(CH3CH(CH2)CH3)Br* + CH3CH(CH2)CH3*, so this minimum may be a high and short-lived one, whose energy is no guide to how strongly the face binds it."]}, "run_times": ["a search for a fragment's poses with the learned potential PET-MAD (140 atoms): 1,330 s on 16 vCPUs (AMD EPYC).", "relaxations with a learned potential, and not DFT (140 atoms): 49 s on one shared H100.", "rev-vdW-DF2 relaxation of a slab, 5 runs (112 to 140 atoms): 74 to 884 s each on 16 vCPUs (AMD EPYC, Intel Xeon).", "rev-vdW-DF2 single point on a slab, with a search for lower electronic states, 3 runs (112 to 140 atoms): 42 to 699 s each on 16 vCPUs (AMD EPYC, Intel Xeon).", "r²SCAN+rVV10 single point on a slab, with a search for lower electronic states, 2 runs (112 to 140 atoms): 257 to 258 s each on 16 vCPUs (AMD EPYC).", "optB88-vdW single point on a slab, with a search for lower electronic states, 2 runs (112 to 140 atoms): 103 s each on 16 vCPUs (AMD EPYC).", "RPBE single point on a slab, with a search for lower electronic states, 2 runs (112 to 140 atoms): 80 to 89 s each on 16 vCPUs (AMD EPYC, Intel Xeon).", "rev-vdW-DF2 force constants of an adsorbate by finite differences in the DFT code, 5 runs (140 atoms): 985 to 2,250 s each on 16 vCPUs (AMD EPYC, Intel Xeon)."]}